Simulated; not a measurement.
{"series": "The resistivity of foreign atoms on the Al site of RuAl", "what_changes": "the foreign element", "about": "These values are gathered from the members' own records, and the series may have further members that aren't given here. A pair of members is compared in the methods that have both. The methods disagree on it if two put it in opposite orders, each by more than any stated margin, and it's otherwise too close to tell if one is within that margin. Signs are counted likewise. A percentage is null where the mean size is within the margin. Agreement between methods doesn't show that they're right.", "quantities": [{"quantity": "the added resistivity in the dilute limit, in µΩ·cm per at.%, as a mean over directions", "methods_and_checks": ["The cold residual resistivity of a lone relaxed defect, by plane-wave PAW DFT, with no spin–orbit coupling. This method passed its lab check on elemental metals. The main method differed from the measured residual resistivities of 67 solutes and vacancies, in 12 elemental metals, by 30% on average, where our limit for passing is 35%. The 6 vacancies were off by a factor of 1.6 on average (5 too high), and the 12 solutes in cobalt by a factor of 1.6 on average (11 too low). The worst was a magnetic solute, too low by a factor of 4.9 in r²SCAN, but within a quarter in three other functionals. The main method differed from 6 less certain values, among them Ru's only two, by a factor of 2.3 on average. We found no measurement for Rh, Ir or a compound."], "members": [{"member": "B", "r²SCAN": 3.98, "PBEsol": 3.63, "RPBE": 3.75, "LAK": 4.62}, {"member": "C bound to a vacancy on the Al site", "r²SCAN": 5.41, "PBEsol": 4.98, "RPBE": 5.24, "LAK": 6.12}, {"member": "O bound to a vacancy on the Al site", "note": "In r²SCAN it's only metastable, since the same atoms are 0.78 eV lower as a pair: O near the Al site, with its atom gone and one or more others displaced. It has a moment only in r²SCAN, and r²SCAN tends to overstate metals' moments.", "r²SCAN": 8.09, "PBEsol": 6.99, "RPBE": 7.25}, {"member": "F", "note": "In r²SCAN it's only metastable, since the same atoms are 1.75 eV lower as a pair: F at a vacancy of Ru, near Ru on the Al site.", "r²SCAN": 5.93, "PBEsol": 5.45, "RPBE": 5.7, "LAK": 6.69}, {"member": "Mg", "r²SCAN": 0.381, "PBEsol": 0.359, "RPBE": 0.37, "LAK": 0.419}, {"member": "Si", "r²SCAN": 0.502, "PBEsol": 0.473, "RPBE": 0.488, "LAK": 0.555}, {"member": "P", "r²SCAN": 1.8, "PBEsol": 1.69, "RPBE": 1.75, "LAK": 2.02}, {"member": "S", "r²SCAN": 2.94, "PBEsol": 2.74, "RPBE": 2.85, "LAK": 3.37}, {"member": "Cl", "r²SCAN": 3.75, "PBEsol": 3.66, "RPBE": 3.87, "LAK": 4.12}, {"member": "Ar", "note": "The small cell's value is 30% higher, so the large one's may not have converged. In r²SCAN it's only metastable, since the same atoms are 0.69 eV lower as a pair: Ar on one of Ru's sites, near Ru on the Al site.", "r²SCAN": 1.84, "PBEsol": 1.68, "RPBE": 1.7, "LAK": 2.32}, {"member": "Ti", "r²SCAN": 2.99, "PBEsol": 3.02, "RPBE": 3.02, "LAK": 2.99}, {"member": "V", "r²SCAN": 3.87, "PBEsol": 3.84, "RPBE": 3.89, "LAK": 3.85}, {"member": "Cr", "note": "It has a moment only in RPBE. In r²SCAN the large cell's run didn't converge, or left the magnetic state that it began in.", "r²SCAN": 5.26, "PBEsol": 5.01, "RPBE": 5.0}, {"member": "Mn", "r²SCAN": 4.8, "PBEsol": 4.83, "RPBE": 4.89}, {"member": "Fe", "r²SCAN": 5.63, "PBEsol": 5.99, "RPBE": 6.02}, {"member": "Co", "note": "Its final runs have a smearing of 0.03 eV, in place of our usual 0.1, unless this note says otherwise. It has a moment only in r²SCAN, PBEsol and RPBE, and r²SCAN tends to overstate metals' moments.", "r²SCAN": 6.53, "PBEsol": 7.68, "RPBE": 7.02}, {"member": "Ni", "r²SCAN": 6.95, "PBEsol": 7.0, "RPBE": 7.13, "LAK": 6.96}, {"member": "Cu", "r²SCAN": 6.02, "PBEsol": 5.84, "RPBE": 5.95, "LAK": 6.3}, {"member": "Zn", "r²SCAN": 1.83, "PBEsol": 1.74, "RPBE": 1.68, "LAK": 1.96}, {"member": "Ga", "r²SCAN": 0.391, "PBEsol": 0.359, "RPBE": 0.337, "LAK": 0.434}, {"member": "Ge", "r²SCAN": 0.403, "PBEsol": 0.363, "RPBE": 0.37, "LAK": 0.465}, {"member": "Zr", "r²SCAN": 4.12, "PBEsol": 4.13, "RPBE": 4.07, "LAK": 4.15}, {"member": "Nb", "r²SCAN": 4.27, "PBEsol": 4.25, "RPBE": 4.25, "LAK": 4.31}, {"member": "Mo", "r²SCAN": 4.9, "PBEsol": 4.84, "RPBE": 4.9, "LAK": 4.97}, {"member": "Rh", "note": "In r²SCAN it lies 1.4 eV above two separate defects, Rh on the Ru site and Ru on the Al site, so it's probably only metastable against parting into those.", "r²SCAN": 7.09, "PBEsol": 7.17, "RPBE": 7.21, "LAK": 7.06}, {"member": "Pd", "note": "In r²SCAN it lies 1.4 eV above two separate defects, Pd on the Ru site and Ru on the Al site, so it's probably only metastable against parting into those.", "r²SCAN": 7.28, "PBEsol": 7.26, "RPBE": 7.43, "LAK": 7.4}, {"member": "Ag", "note": "In r²SCAN it lies 1.1 eV above two separate defects, Ag on the Ru site and Ru on the Al site, so it's probably only metastable against parting into those.", "r²SCAN": 6.98, "PBEsol": 6.89, "RPBE": 6.93, "LAK": 7.13}, {"member": "In", "r²SCAN": 0.722, "PBEsol": 0.74, "RPBE": 0.665, "LAK": 0.672}, {"member": "Sn", "r²SCAN": 0.257, "PBEsol": 0.262, "RPBE": 0.246, "LAK": 0.242}, {"member": "Sb", "r²SCAN": 0.428, "PBEsol": 0.417, "RPBE": 0.43, "LAK": 0.451}, {"member": "Hf", "r²SCAN": 3.62, "PBEsol": 3.65, "RPBE": 3.59, "LAK": 3.62}, {"member": "Ta", "r²SCAN": 3.86, "PBEsol": 3.85, "RPBE": 3.83, "LAK": 3.83}, {"member": "W", "r²SCAN": 4.44, "PBEsol": 4.41, "RPBE": 4.44, "LAK": 4.41}, {"member": "Re", "r²SCAN": 5.31, "PBEsol": 5.25, "RPBE": 5.33, "LAK": 5.31}, {"member": "Ir", "note": "In r²SCAN it lies 1.0 eV above two separate defects, Ir on the Ru site and Ru on the Al site, so it's probably only metastable against parting into those. It has a moment only in r²SCAN, and r²SCAN tends to overstate metals' moments.", "r²SCAN": 6.73, "PBEsol": 8.21, "RPBE": 8.29}, {"member": "Pt", "note": "In r²SCAN it lies 1.4 eV above two separate defects, Pt on the Ru site and Ru on the Al site, so it's probably only metastable against parting into those.", "r²SCAN": 6.91, "PBEsol": 6.95, "RPBE": 7.08, "LAK": 6.95}], "agreement": {"margin": 0.1, "PBEsol against r²SCAN": {"on_each_member's_sign": {"agree": 36, "disagree": 0}, "on_each_pair's_order": {"agree": 582, "disagree": 18, "too_close_to_tell": 30}, "mean_difference": -0.017, "mean_absolute_difference_as_percent_of_the_mean_size": 4.9, "mean_absolute_difference_in_changes_between_members_as_percent_of_their_mean_size": 12.2}, "RPBE against r²SCAN": {"on_each_member's_sign": {"agree": 36, "disagree": 0}, "on_each_pair's_order": {"agree": 590, "disagree": 10, "too_close_to_tell": 30}, "mean_difference": 0.0209, "mean_absolute_difference_as_percent_of_the_mean_size": 4.1, "mean_absolute_difference_in_changes_between_members_as_percent_of_their_mean_size": 10.0}, "LAK against r²SCAN": {"on_each_member's_sign": {"agree": 30, "disagree": 0}, "on_each_pair's_order": {"agree": 408, "disagree": 5, "too_close_to_tell": 22}, "mean_difference": 0.151, "mean_absolute_difference_as_percent_of_the_mean_size": 4.5, "mean_absolute_difference_in_changes_between_members_as_percent_of_their_mean_size": 8.5}}}]}